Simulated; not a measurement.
{"formula": "Ag2PbGeS4", "space_group": "Ama2", "property": "relaxed structure and formation energy", "method": {"name": "r²SCAN", "program": "dft", "known_error": "On compounds other than oxides and halides in our tests, it missed measured formation enthalpies by 0.06 eV per atom and volumes by 1.6% on average. Its competing phases and elements may have used one too. Put on one zero, their energies agreed within 0.13 meV per atom in nine of ten, but about one magnetic run in fifty ended in another state."}, "notes": ["A learned potential took the relaxation's first steps, and DFT finished it. No distortion of lower symmetry was looked for, except any that an order of spins or orbitals brings, so the crystal may be unstable against one.", "The values with spin–orbit coupling rest on a further run, with no atom moved. All the others leave it out. In our tests on four compounds of Pb, formation energies lay 0.12 eV per atom below measured enthalpies on average without the coupling, and 0.03 below with it.", "The hull is built from a list of measured and predicted phases of these elements, in the same method. Most of those were relaxed by a learned potential and then loosely by DFT, which in a few left the potential's cell as it was.", "In our tests the cohesive energies of 22 transition metals missed by 0.4 eV per atom on average, and a compound carries its elements' errors in proportion.", "Without spin–orbit coupling, which lowers free atoms of Tl, Pb, Bi and Po, the cohesive energy is too high.", "A label such as S1 counts that element's sites, in the structure's order.", "The formation energy is relative to fcc Ag, fcc Pb, diamond Ge and orthorhombic S₈.", "Our list of phases has no other structure of this formula, so none was compared.", "r²SCAN puts Cu's and Ag's filled d levels too high, so such a compound's gap is typically 0.6 to 1.1 eV too narrow, and can close.", "With spin–orbit coupling a gap in r²SCAN is usually too narrow, so it needn't be nearer the real one than the gap without."], "structure": {"cell": {"a": 10.184, "b": 10.399, "c": 6.887}, "sites": [["Ag", "8c", 0.099, 0.117, 0], ["Pb", "4a", 0, 0, 0.484], ["Ge", "4b", 0.25, 0.2986, 0.4461], ["S", "4b", 0.25, 0.1172, 0.6148], ["S", "4b", 0.25, 0.4599, 0.6574], ["S", "8c", 0.0692, 0.3025, 0.2628]], "relaxed_in": "r²SCAN", "before_relaxation": {"source": "a calculated one from the Materials Project", "space_group": "Ama2", "cell": {"a": 10.18, "b": 10.384, "c": 6.901}, "sites": [["Ag", "8c", 0.0991, 0.1167, 0], ["Pb", "4a", 0, 0, 0.4854], ["Ge", "4b", 0.25, 0.2982, 0.447], ["S", "4b", 0.25, 0.1171, 0.6162], ["S", "4b", 0.25, 0.4603, 0.6573], ["S", "8c", 0.0691, 0.3018, 0.2643]]}}, "values": {"formation_energy_eV_per_atom": -0.405, "energy_above_hull_meV_per_atom": 0, "cohesive_energy_eV_per_atom": 3.44, "band_gap_eV": 1.72, "gap_is_direct": false, "least_direct_gap_eV": 1.81, "density_g_per_cm3": 5.68, "volume_Å3_per_atom": 22.79, "magnetic_order": "none", "formation_energy_with_spin_orbit_eV_per_atom": -0.372, "band_gap_with_spin_orbit_eV": 1.3, "least_direct_gap_with_spin_orbit_eV": 1.38, "dimensions_of_bonding": 3, "is_polar": true, "nearest_neighbours_Å": {"Ge–S": 2.22, "Ag–S": 2.49, "Pb–S": 2.9}, "neighbours": {"Ag": "4 S (3 at 2.49 to 2.66 and 1 at 3.07 Å) and 2 Ag at 3.07 and 3.16 Å [AgS₄, with angles of 77 to 157°; 1 more S at 3.67 Å]", "Pb": "6 S (2 at 2.90, 2 at 2.96 and 2 at 3.42 Å) [2 more S at 3.57 Å]", "Ge": "4 S (2 at 2.22 and 2 at 2.23 Å) [GeS₄ tetrahedron]", "S1": "1 Ge at 2.22 Å, 2 Pb at 2.96 Å and 2 Ag at 3.07 Å", "S2": "1 Ge at 2.22 Å, 2 Ag at 2.49 Å and 2 Pb at 3.42 Å", "S3": "1 Ge at 2.23 Å, 2 Ag at 2.51 and 2.66 Å and 1 Pb at 2.90 Å"}, "shortest_distances_of_other_pairs_Å": {"Ag–Ge": 3.67, "Ag–Pb": 3.69}, "lowest_mixture_of_other_formulas": [{"formula": "Ag8GeS6", "space_group": "Pna2_1", "share_of_atoms": 0.469, "formation_energy_eV_per_atom": -0.225, "structure_is_from": "the Materials Project"}, {"formula": "PbGeS3", "space_group": "P2_1/c", "share_of_atoms": 0.312, "formation_energy_eV_per_atom": -0.544, "structure_is_from": "the Materials Project"}, {"formula": "Pb2GeS4", "space_group": "P2_1/c", "share_of_atoms": 0.219, "formation_energy_eV_per_atom": -0.587, "structure_is_from": "the Materials Project"}], "energy_above_that_mixture_meV_per_atom": -1}, "measured": ["Measured: band gap 1.68 eV (orthorhombic).", "Measured: band gap 1.82 eV (absorption onset).", "Measured on Ag2PbGeS4 (phase not stated): formation enthalpy -303.6 kJ/mol (298 K, saturated solid solution based on the compound, extrapolated from 240-290 C, EMF)."], "notes_on_the_results": {"notes": ["Through its 4 S, Ag shares edges with 1 Ag and 1 Pb, and corners with 2 Ag (Ag–S–Ag 140°), 4 Pb and 4 Ge. Through its 6 S, Pb shares edges with 2 Ag and 2 Pb, and corners with 8 Ag and 6 Ge. Through its 4 S, Ge shares corners with 8 Ag and 6 Pb.", "The relaxed crystal is itself among the listed phases, one from the Materials Project, and the Materials Project or the COD lists a sample in its space group.", "No moments survive from a start with parallel spins.", "The band gap is indirect, from the zone-boundary point k = (0.5, 1, 0) to a point near k = (0, 0.2, 0.34). The least direct gap lies at the zone-boundary point k = (0.5, 1, 0). Here k is in the reciprocal axes of the conventional cell."]}, "run_times": {"relaxation_and_ground_state": ["r²SCAN single point, 3 runs (16 atoms): from 16 s (18 k-points) to 27 s (108 k-points) on 4 vCPUs (AMD EPYC), summing to 66 s.", "r²SCAN relaxation (16 atoms, 32 k-points, 6 steps): 30 s on 4 vCPUs (AMD EPYC).", "r²SCAN single point with band energies, 2 runs (16 atoms, 32 k-points): 16 s (bands at 56 k-points) and 17 s (bands at 51 k-points) on 16 vCPUs (AMD EPYC).", "r²SCAN single point with band energies (16 atoms, 32 k-points, bands at 20 k-points): 28 s on 4 vCPUs (AMD EPYC).", "r²SCAN+SOC single point with band energies, 2 runs (16 atoms, 18 k-points): 23 s (bands at 11 k-points) and 28 s (with a search for the band edges over many further k-points) on 16 vCPUs (AMD EPYC).", "Together these used 31 vCPU-minutes."]}}